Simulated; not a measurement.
{"formula": "NaErS2", "space_group": "R-3m", "property": "point defect", "of": {"defect": "interstitial Na"}, "method": {"name": "HSE06 supercell at one k-point, with the atoms held where r²SCAN left them after a search in PBEsol, and corrected for its size", "program": "VASP 6.6.1, with our DFT code for the band gap and the permittivities, and pydefect 0.10.1 for the correction"}, "notes": ["Charges from +1 to −1 were calculated, in a supercell of 48 atoms whose images lie 10.5 Å apart. There, at one mean-value k-point, away from Γ, VASP relaxed six defect structures with PBEsol, and then, with r²SCAN, the best at each charge that the defect held. A relaxation stops, often at its first step in the second functional, once it is predicted to gain under 4 meV more in the first or 8 meV in the second, and that gain is counted. One that runs out of steps may have up to 50 meV left. The size correction (after Kumagai and Oba) uses a static permittivity of 8.4 to 14.3 by axis.", "Only its likeliest places were calculated, so a lower one may have been missed. Only the nearest neighbours are listed, so longer bonds may be left out.", "The remaining notes are on the crystal's structure and ground state.", "Er is calculated as trivalent, with its 4f electrons held in the core, so their moment and levels are left out. Its PAW file is pslibrary's, regenerated with an added f projector that was set by agreement with VASP.", "The gap in r²SCAN is usually too narrow, but the 4f levels that are left out, above all Pr's and Tb's, can really lie inside a wide gap, and make the real one narrower still."], "caution": "Some of these results are doubtful; see the notes after them.", "structure": {"cell": {"a": 3.931, "c": 19.821}, "sites": [["Na", "3a", 0, 0, 0], ["Er", "3b", 0, 0, 0.5], ["S", "6c", 0, 0, 0.2421]], "relaxed_in": "r²SCAN", "starting_structure": "a measured one from the Crystallography Open Database"}, "values": {"host_band_gap_eV": 3.25, "stable_charges": [1, 0], "transition_levels": [{"charges": "+1/0", "above_valence_band_eV": 3.2, "below_conduction_band_eV": 0.05, "kind": "shallow donor"}]}, "ground_state": {"method": "r²SCAN", "program": "our DFT code", "energy_above_hull_meV_per_atom": 0, "magnetic_order_without_4f_moments": "none"}, "notes_on_the_results": {"notes": ["VASP then ran HSE06 on two of the defect's structures and on the perfect cell, with the atoms held. Those are the states that were stable in r²SCAN or might become so, and the hybrid hasn't tested any other charge. The valence-band top is the perfect cell's highest level, moved by r²SCAN's step from its k-point to the true top, and the gap of 3.3 eV is HSE06's by our DFT code. The 4f electrons of Er are held in the core, so any band edge, level or trapping that they would bring is left out.", "As the Fermi level rises through the gap, the defect's charge goes from +1 to 0. (+1/0) is shallow: no deeper state of its electron was found, and a hydrogen-like model with a calculated band mass of 0.52 free-electron masses binds it by roughly 0.05 eV. No negative state was found to be stable in the gap.", "Counting from the valence-band top, the study from r²SCAN's energies, in the same gap, has (+1/0) shallow, about 0.05 eV from the conduction-band bottom by a hydrogen-like model.", "At a charge of +1, it has 4 S at 2.47 to 2.63 Å and 3 Na at 2.78 Å.", "In HSE06 some of the charge is in a band at a charge of 0, so that state is left out.", "These further numbers aren't settled. A state at a charge of 0 isn't counted, since some of the charge is in a band. If it is counted, then by HSE06's own states, at +1 and 0, (+1/0) lies 0.05 eV below the conduction-band bottom. The energy of so spread an electron depends on the cell. At its one k-point, the perfect crystal's lowest empty level lies 0.27 eV above the conduction-band bottom, and the electron gains up to 0.12 eV by exchange with itself.", "A shallow level's depth isn't the hybrid's own, since the model takes its mass and permittivity from the study in r²SCAN. HSE06 often makes so wide a gap too narrow, by a few tenths of an eV or, in the widest, by over 2 eV, so levels may lie further from one edge or both than is given, and one just inside the true gap may be missed.", "The remaining notes are on the crystal's structure and ground state.", "Learned potentials relaxed some other structures of this formula and put them higher, and DFT didn't calculate them, so one may still be lower."], "on_the_method": {"known_error": "This sort of defect wasn't checked systematically, but donors' levels deeper than 0.1 eV were 0.3 eV from measured ones on average, and anion vacancies' 0.5 eV."}}, "run_times": {"this_property": ["Our DFT code, r²SCAN single point (4 atoms, 108 k-points): 6 s on 4 vCPUs (Intel Xeon).", "Our DFT code, HSE06 single point with band energies (4 atoms, 108 k-points, bands at 1 k-point): 15 s on 16 vCPUs (Intel Xeon).", "Our DFT code, r²SCAN single point with band energies (4 atoms, 256 k-points, bands at 4 k-points): 7 s on 4 vCPUs (Intel Xeon).", "Our DFT code, r²SCAN DFPT Γ-point phonons, permittivity and Born charges with their ground state (4 atoms, 108 k-points, 256-point k-mesh for the field's response in a reduced basis, 400-point k-mesh for the sum of the electric susceptibility): 86 s on 4 vCPUs (AMD EPYC).", "pydefect, finite-size charge corrections, 7 runs: 2 to 3 s each on 4 vCPUs (AMD EPYC), summing to 20 s.", "Its runs, timed or not, include those on the perfect crystal, and the semilocal search for the defect's structures."]}}